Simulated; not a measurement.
{"formula": "TaV2MoO6", "space_group": "R3", "property": "effective masses", "method": {"name": "r²SCAN+U without spin–orbit coupling or phonons, as the bare bands' conductivity masses, averaged over each edge's carriers at 300 K", "program": "The DFT code and BoltzTraP2 26.3.1"}, "notes": ["A carrier's mass is the harmonic mean over directions.", "The distance to the next band is the least at one k-point, among the states within 0.1 eV of the edge.", "Spin–orbit coupling on its heavy atoms can change the masses markedly.", "The moments are held in their order, which a real crystal may have lost at 300 K. Another order, even of nearly the same energy, can halve or double a heavy mass.", "Values are capped at 50 mₑ. A heavier mass is only rough, and the interpolation's noise can make it far too light.", "These masses can depend strongly on the U, and with the same U two codes differed by a quarter in one of our tests. Real carriers in such a crystal may hop as small polarons, which are left out.", "The remaining notes are on the crystal's structure and ground state.", "The gap in r²SCAN+U may be too narrow, but a U on Mo or W can also open a gap in a crystal that is really a metal.", "r²SCAN+U can choose the wrong magnetic order, or give one to a crystal that really has none."], "caution": "Some of these results are doubtful; see the notes after them.", "values": {"electron_mass_mₑ": 3.4, "electron_masses_by_direction_mₑ": {"in the ab plane": 4.6, "along c": 2.2}, "electron_density_of_states_mass_mₑ": 11, "effective_density_of_conduction_states_at_300_K_per_cm3": 9.1e+20, "distance_to_the_next_conduction_band_of_its_spin_eV": 0.0, "hole_mass_mₑ": 33, "hole_masses_by_direction_mₑ": {"in the ab plane": 23, "along c": "over 50"}, "hole_density_of_states_mass_mₑ": 15, "effective_density_of_valence_states_at_300_K_per_cm3": 1.4e+21, "distance_to_the_next_valence_band_of_its_spin_eV": 0.12}, "structure": {"cell": {"a": 5.182, "c": 14.574}, "sites": [["Ta", "3a", 0, 0, 0], ["V", "3a", 0, 0, 0.1906], ["V", "3a", 0, 0, 0.6913], ["Mo", "3a", 0, 0, 0.5022], ["O", "9b", 0.0084, 0.7016, 0.0916], ["O", "9b", 0.0193, 0.3326, 0.5979]], "relaxed_in": "r²SCAN+U (U = 1 eV on V and 2.7 eV on Mo)", "starting_structure": "a calculated one from the Alexandria database"}, "ground_state": {"method": "r²SCAN+U", "program": "dft", "energy_above_hull_meV_per_atom": 69, "magnetic_order": "antiferromagnetic", "kind_of_order_is_decided_in_this_method": false}, "notes_on_the_results": {"notes": ["Holes: 23.1 mₑ in the ab plane and 340 along c, with a harmonic mean of 33.4. Their density-of-states mass, with all bands and valleys, is 14.7 mₑ. At the edge's own wavevector, the next band of its spin lies 0.26 eV lower. Among the states within 0.1 eV of the edge, that vertical distance falls to about 0.12 eV.", "The magnetic cell is twice as large as the crystal's primitive cell. That folds the bands, so the next band can be the same one, brought from another wavevector.", "The remaining notes are on the crystal's structure and ground state.", "The lowest calculated mixture of competing phases rests on the fitted energy of Mo, with which that metal's compounds are usually off by 0.1 eV for each of its atoms, and seldom by over 0.3. Alloys and other metal-rich compounds of Mo are left out in r²SCAN+U, and one of them might lower the mixture.", "The magnetic order is undecided, since the runs disagree on how the lowest states rank."], "on_the_method": {"known_error": "We have no test on magnets or on bands as narrow as its electrons' and holes', whose masses depend strongly on the functional and the U, and whose real carriers often hop as small polarons."}}, "run_times": {"this_property": ["r²SCAN+U single point with band energies, 7 runs (20 atoms, 196 k-points, spin-polarised): from 14 s (bands at 1 k-point) to 3.1 min (bands at 320 k-points) on 16 vCPUs (AMD EPYC), summing to 8.4 min.", "BoltzTraP2, band interpolation and Boltzmann transport (20 atoms, 22 bands, 665 irreducible k-points): 55 s on 4 vCPUs (AMD EPYC).", "Together these used 2.3 vCPU-hours."]}}